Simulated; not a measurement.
{"formula": "Ti4Bi2N", "space_group": "I4/mmm", "property": "relaxed structure and formation energy", "method": {"name": "r²SCAN", "program": "dft", "known_error": "On compounds other than oxides and halides in our tests, it missed measured formation enthalpies by 0.06 eV per atom and volumes by 1.6% on average. Its competing phases and elements may have used any of our builds. Put on one zero, their energies agreed within 0.13 meV per atom in nine of ten, but about one magnetic run in fifty ended in another state."}, "notes": ["A learned potential took the relaxation's first steps, and DFT finished it. No distortion of lower symmetry was looked for, except any that an order of spins or orbitals brings, so the crystal may be unstable against one.", "The hull is built from a list of measured and predicted phases of these elements, in the same method. Most of those were relaxed by a learned potential and then loosely by DFT, which in a few left the potential's cell as it was.", "In our tests the cohesive energies of 22 transition metals missed by 0.4 eV per atom on average, and a compound carries its elements' errors in proportion.", "Without spin–orbit coupling, which lowers free atoms of Tl, Pb, Bi and Po, the cohesive energy is too high.", "The states at the Fermi level are averaged over about 0.1 eV.", "A label such as Ti1 counts that element's sites, in the structure's order.", "The formation energy is relative to ω-Ti (lower in r²SCAN than its usual form), rhombohedral Bi and N₂ molecules.", "Our list of phases has no other structure of this formula, so none was compared.", "r²SCAN can give a metal moments that are too large, or that the real one lacks, and can choose the wrong order."], "structure": {"cell": {"a": 4.255, "c": 14.291}, "sites": [["Ti", "4c", 0, 0.5, 0], ["Ti", "4e", 0, 0, 0.1389], ["Bi", "4e", 0, 0, 0.3502], ["N", "2a", 0, 0, 0]], "relaxed_in": "r²SCAN", "before_relaxation": {"source": "a calculated one from the Alexandria database", "space_group": "I4/mmm", "cell": {"a": 4.234, "c": 14.476}, "sites": [["Ti", "4c", 0, 0.5, 0], ["Ti", "4e", 0, 0, 0.1377], ["Bi", "4e", 0, 0, 0.3475], ["N", "2a", 0, 0, 0]]}}, "values": {"formation_energy_eV_per_atom": -0.697, "energy_above_hull_meV_per_atom": 68, "cohesive_energy_eV_per_atom": 4.71, "band_gap_eV": 0.0, "states_at_fermi_level_per_eV_per_atom": 0.53, "unenhanced_sommerfeld_coefficient_mJ_per_K2_per_mol_of_atoms": 1.24, "density_g_per_cm3": 8.0, "volume_Å3_per_atom": 18.48, "magnetic_order": "antiferromagnetic", "kind_of_order_is_decided_in_this_method": true, "net_moment_μB_per_formula_unit": 0.0, "formation_energy_with_spin_orbit_eV_per_atom": -0.675, "band_gap_with_spin_orbit_eV": 0.0, "states_at_fermi_level_with_spin_orbit_per_eV_per_atom": 0.48, "dimensions_of_bonding": 3, "is_polar": false, "nearest_neighbours_Å": {"Ti–N": 1.98, "Ti–Bi": 3.01}, "neighbours": {"Ti1": "2 N at 2.13 Å (180° apart), 8 Ti (4 at 2.91 and 4 at 3.01 Å) and 4 Bi at 3.02 Å", "Ti2": "1 N at 1.98 Å, 4 Ti at 2.91 Å and 5 Bi (4 at 3.01 and 1 at 3.02 Å)", "Bi": "9 Ti (4 at 3.01 and 5 at 3.02 Å)", "N": "6 Ti (2 at 1.98 and 4 at 2.13 Å) [NTi₆ octahedron]"}, "lowest_mixture_of_other_formulas": [{"formula": "Ti5Bi4", "space_group": "I4/m", "share_of_atoms": 0.643, "formation_energy_eV_per_atom": -0.259, "structure_is_from": "Alexandria"}, {"formula": "Ti6N5", "space_group": "C2/m", "share_of_atoms": 0.196, "formation_energy_eV_per_atom": -1.854, "structure_is_from": "Alexandria"}, {"formula": "Ti2N", "space_group": "P4_2/mnm", "share_of_atoms": 0.161, "formation_energy_eV_per_atom": -1.458, "structure_is_from": "the Materials Project"}], "energy_above_that_mixture_meV_per_atom": 68}, "notes_on_the_results": {"notes": ["The values with spin–orbit coupling rest on a further run, with no atom moved and the spins started along c. All the others leave it out. In our tests on four compounds of Pb, formation energies lay 0.12 eV per atom below measured enthalpies on average without the coupling, and 0.03 below with it. The coupling's change in the states at the Fermi level is only rough, above all near a band's edge, since its tetrahedra aren't corrected for the bands' curvature."]}, "run_times": {"relaxation_and_ground_state": ["The learned potential PET-MAD, first guess at the structure, which DFT may not use (7 atoms): 14 s on 4 vCPUs (AMD EPYC).", "r²SCAN single point, 13 runs: from 5 s (7 atoms, 400 k-points, light settings) to 65 s (14 atoms, 196 k-points, spin-polarised, light settings) on 4 vCPUs, summing to 6.3 min.", "r²SCAN single point, 4 runs (14 atoms, 200 k-points, spin-polarised, light settings): 16 to 25 s each on 16 vCPUs (Intel Xeon), summing to 77 s.", "r²SCAN relaxation, 7 runs (spin-polarised): from 15 s (14 atoms, 144 k-points, 4 steps) to 51 s (14 atoms, 392 k-points, 3 steps) on 16 vCPUs, summing to 3.5 min.", "r²SCAN single point (7 atoms, 400 k-points, spin-polarised, light settings): 71 s on 4 vCPUs (Intel Xeon).", "r²SCAN single point with band energies (14 atoms, 392 k-points, bands at 103 k-points, spin-polarised): 70 s on 16 vCPUs (AMD EPYC).", "r²SCAN single point with density of states (14 atoms, 98 k-points, 784-point k-mesh for the density of states, spin-polarised): 65 s on 16 vCPUs (Intel Xeon).", "r²SCAN+SOC single point with density of states (14 atoms, 98 k-points, 784-point k-mesh for the density of states): 2.3 min on 16 vCPUs (Intel Xeon).", "Together these used 3.0 vCPU-hours."]}}